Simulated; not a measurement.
{"formula": "ZrGa3", "space_group": "I4/mmm", "property": "plasma frequency and Fermi velocity", "method": {"name": "r²SCAN", "program": "The DFT code and BoltzTraP2 26.3.1", "known_error": "In our tests on 28 metals, its plasma frequencies missed the measured ones by 13% in the median and were mostly too high, most of all in the magnets Fe and FeSn, at 1.7 and 2.6 times the measured."}, "notes": ["BoltzTraP2 interpolated the bands from 278 irreducible k-points. The sums over the Fermi surface are at 300 K, without spin–orbit coupling. The plasma frequency is Drude's, unscreened. All electrons are taken to have one mean free path λ, which isn't calculated. Correlations that make electrons heavier are left out."], "caution": "The crystal's structure or ground state is in some doubt; see the notes after the results.", "values": {"plasma_frequency_eV": 5.22, "rms_fermi_velocity_1e5_m_per_s": 8.3, "resistivity_times_mean_free_path_1e-16_ohm_m2": 15.5, "lowest_plasma_frequency_eV": 4.87, "highest_plasma_frequency_eV": 5.38, "resistivity_times_mean_free_path_along_best_axis_1e-16_ohm_m2": 15.1, "resistivity_times_mean_free_path_along_worst_axis_1e-16_ohm_m2": 16.4}, "structure": {"cell": {"a": 3.883, "c": 9.12}, "sites": [["Zr", "2a", 0, 0, 0], ["Ga", "2b", 0, 0, 0.5], ["Ga", "4d", 0, 0.5, 0.25]], "relaxed_in": "r²SCAN", "starting_structure": "a calculated one from the Materials Project"}, "ground_state": {"method": "r²SCAN", "program": "dft", "energy_above_hull_meV_per_atom": 12, "magnetic_order": "none"}, "notes_on_the_results": {"notes": ["The plasma frequency is 5.38 eV in the ab plane and 4.87 along c, with a root mean square of 5.22.", "The resistivity times λ is 15.1 × 10⁻¹⁶ Ω m² in the ab plane and 16.4 along c, with a harmonic mean of 15.5.", "The remaining notes are on the crystal's structure and ground state.", "The crystal lies 12 meV per atom above another structure of this formula, one from the Materials Project in space group I4/mmm too but with its atoms arranged differently."]}, "run_times": {"this_property": ["r²SCAN single point with band energies, 3 runs (4 atoms, 600 k-points): from 5 s (bands at 108 k-points) to 6 s (bands at 320 k-points) on 4 vCPUs (AMD EPYC), summing to 17 s.", "BoltzTraP2, band interpolation and Boltzmann transport, 2 runs (4 atoms, 3 bands): 7 s (278 irreducible k-points) and 8 s (108 irreducible k-points) on 4 vCPUs (AMD EPYC).", "Together these used 2.1 vCPU-minutes."]}}